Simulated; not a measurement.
{"formula": "Sn4Sb2AsSe", "space_group": "Fmm2", "property": "Bader charges", "method": {"name": "r²SCAN+rVV10, with Bader's analysis of the density", "program": "our DFT code", "known_error": "In our tests on over 100 crystals, our DFT code's and VASP's mean charges of an element differed by 0.01 e in the median, and by about 0.3 e at most, in perchlorates, where our DFT code's match a calculation with all the electrons."}, "notes": ["Sites are numbered by element in the order of the structure's list, and are given only where an element's atoms differ by 0.05 e or more.", "A Bader charge is not an oxidation state: in a salt it's usually smaller, and in an alloy it also counts how the atoms share the space.", "Our own script averages the atoms' charges, and gives any maximum of the density on a bond between two like atoms of a non-metal or metalloid to those atoms.", "Electrons between the atoms, as in an electride, count as an atom's unless the density has a maximum there.", "The values leave out spin–orbit coupling."], "structure": {"cell": {"a": 8.398, "b": 11.981, "c": 8.64}, "sites": [["Sn", "8c", 0, 0.236, 0], ["Sn", "8d", 0.25, 0, 0.2136], ["Sb", "8b", 0.25, 0.25, 0.2571], ["As", "4a", 0, 0, 0.9993], ["Se", "4a", 0, 0, 0.5049]], "relaxed_in": "r²SCAN+rVV10", "starting_structure": "a calculated one from the Alexandria database"}, "values": {"mean_charges_e": {"Sn": 0.58, "Sb": -0.34, "As": -0.79, "Se": -0.87}, "charges_of_unlike_sites_e": {"Sn1": 0.52, "Sn2": 0.65}, "mean_basin_volumes_Å3": {"Sn": 24.4, "Sb": 30.8, "As": 27.9, "Se": 30.1}}, "ground_state": {"method": "r²SCAN+rVV10", "program": "our DFT code", "energy_above_hull_meV_per_atom": 36, "magnetic_order": "none"}, "run_times": {"this_property": ["Our DFT code, r²SCAN+rVV10 single point with Bader charges (8 atoms, 432 k-points): 34 s on 16 vCPUs (Intel Xeon)."]}}